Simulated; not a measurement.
{"formula": "RbMgNpBr6", "space_group": "P-31c", "property": "orbital make-up of the electronic states", "method": {"name": "r²SCAN+U (U = 1 eV on Np), with Löwdin's projections of the states", "program": "dft", "known_error": "We haven't tested it with a U on an f shell, and without a U another choice of orbitals often changes a share by 10 to 60% of itself, and typically moves a centre by 0.1 eV, or by 0.3 for an early metal's d and 0.7 for a metal's p."}, "notes": ["The DFT code projects the states on free atoms' orbitals, made orthogonal by Löwdin's method, and our own script averages over energy, so counts and shares are approximate.", "A shell's centre is the mean energy of the middle 80% of its filled states, over all its element's atoms, and its marks are the means around their 10% and 90% points. Its count includes its share of the bonds, so a formally empty shell has one too.", "Energies are from the valence-band top, and states are counted down to −12 eV, or −17 for Rb 4p, Np 6d and Br 4p. A shell may have gaps between its marks, so its centre is a mean and needn't be a level. Weight in a distant band can pull a mark far out, and the centre too.", "The U lowers the filled states of the shell that it acts on and raises the empty ones, so these figures depend on its size.", "In reality the 5f states of Np are much changed by spin–orbit coupling and by correlation, which are left out, so their figures are only a rough guide.", "The shares of the highest filled and the lowest empty state are means over any states that are degenerate with them. Those within 0.3 eV can differ, since a flatter band nearby can outweigh that state.", "The rest of the states lies in shells that aren't named, such as most elements' outer s, or in no orbital, as between the atoms. Most metals' empty p shells aren't projected on, so their neighbours' counts and shares take in part of that weight.", "The d shell of Np is wide enough to take in part of the neighbours' states, so its weight in the filled states can be too high.", "These states are calculated without spin–orbit coupling, which would split Br 4p and Rb 4p.", "The remaining notes are on the crystal's structure and ground state.", "The ground state's moments on neptunium are the spins alone, without the orbital moments that spin–orbit coupling brings. The real moments on neptunium, and their order, may be quite different, or they may vanish.", "With spin–orbit coupling a gap in r²SCAN+U is usually too narrow, so it needn't be nearer the real one than the gap without.", "r²SCAN+U can choose the wrong magnetic order, or give one to a crystal that really has none."], "caution": "The crystal's structure or ground state is in some doubt; see the notes after the results.", "values": {"filled_shells": {"Rb 4p": {"electrons_per_atom": 6.0, "centre_eV": -10.39, "lower_mark_eV": -10.4, "upper_mark_eV": -10.4}, "Np 6d": {"electrons_per_atom": 1.7, "centre_eV": null, "lower_mark_eV": null, "upper_mark_eV": -2.1}, "Np 5f": {"electrons_per_atom": 4.2, "centre_eV": -0.33, "lower_mark_eV": -1.8, "upper_mark_eV": -0.1}, "Br 4p": {"electrons_per_atom": 5.5, "centre_eV": -2.45, "lower_mark_eV": -3.6, "upper_mark_eV": -1.7}}, "shares_within_0.3_eV_of_the_valence_band_top_percent": {"Np 5f": 88, "Br 4p": 11, "the rest": 1}, "shares_within_0.3_eV_of_the_conduction_band_bottom_percent": {"Np 5f": 95, "Br 4p": 3, "Np 6d": 1, "the rest": 2}, "shares_of_the_highest_filled_state_percent": {"Np 5f": 81, "Br 4p": 18, "the rest": 1}, "shares_of_the_lowest_empty_state_percent": {"Np 5f": 98, "Br 4p": 1, "Np 6d": 1, "the rest": 1}, "other_spins_edge_below_the_valence_band_top_eV": 1.56, "other_spins_edge_above_the_conduction_band_bottom_eV": 0.78, "top_and_bottom_have_opposite_spins": false}, "structure": {"cell": {"a": 7.288, "c": 14.958}, "sites": [["Rb", "2b", 0, 0, 0], ["Mg", "2c", "1/3", "2/3", 0.25], ["Np", "2d", "2/3", "1/3", 0.25], ["Br", "12i", 0.0225, 0.3809, 0.1438]], "relaxed_in": "r²SCAN+U (U = 1 eV on Np)", "starting_structure": "a calculated one from the Alexandria database"}, "ground_state": {"method": "r²SCAN+U", "program": "dft", "energy_above_hull_meV_per_atom": 33, "magnetic_order": "ferromagnetic", "kind_of_order_is_decided_in_this_method": false}, "notes_on_the_results": {"notes": ["Part of Np 6d lies far down, among the s bands, which pull its lower mark down to −14.7 eV, and can pull its centre too, which comes out at −4.57 eV, so neither is given as a value.", "The highest energy at which Rb 4p holds most of the states is −10.36 eV, and the next band begins 6.00 eV above that.", "The remaining notes are on the crystal's structure and ground state.", "The magnetic order is undecided, since the lowest states are too close to rank with confidence. The spins lie 7.3 Å or more apart and hardly couple, so they would be paramagnetic at all but the lowest temperatures.", "An order of the f orbitals strains the crystal by up to 0.9% and shifts atoms by up to 0.05 Å, which is averaged out in the structure that is given.", "The electrons with a U may settle in several states, and this is the lowest that a search found in this cell."]}, "run_times": {"this_property": ["r²SCAN+U single point with density of states (18 atoms, 48 k-points, 324-point k-mesh for the density of states, spin-polarised): 3.8 min on 16 vCPUs (Intel Xeon)."]}}